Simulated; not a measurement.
{"formula": "Rb3LiPa3S8", "space_group": "R-3m", "property": "refractive index and optical absorption", "method": {"name": "r²SCAN+rVV10 by independent particles, moved to HSE06's gap, without excitons, local fields, phonons or spin–orbit coupling", "program": "dft", "known_error": "In our test on PbTe, whose gap spin–orbit coupling nearly closes, this method falsely made it a solar cell of 28% efficiency."}, "notes": ["Spin–orbit coupling, which is left out, splits a partly filled f shell, and may change the gap and this spectrum markedly.", "The onsets share the error of HSE06's gap. We have no test on such magnets, and in our tests on four magnetic dioxides of actinides HSE06 missed the measured gap by 0.3 eV on average.", "The remaining notes are on the crystal's structure and ground state.", "Few compounds of Pa have been made, so a missing competing phase is likelier than usual.", "A partly filled 5f shell has several states in r²SCAN, and a calculation can end in one that is up to 0.1 eV per atom above the lowest, with another gap and another ranking of the magnetic orders.", "r²SCAN puts the filled 5f levels of protactinium too high and the empty ones too low, so the real gap may be much wider than r²SCAN's.", "The ground state's two gaps alone don't show whether spin–orbit coupling has inverted the bands.", "With spin–orbit coupling a gap in r²SCAN+rVV10 is usually too narrow, unless the bands are inverted, so it needn't be nearer the real one than the gap without.", "r²SCAN+rVV10 can choose the wrong magnetic order, or give one to a crystal that really has none."], "caution": "Some of these results are doubtful; see the notes after them.", "values": {"refractive_index_at_long_wavelengths": 2.21, "electronic_permittivity": 4.87, "refractive_index_at_589_nm": 1.93, "refractive_index_at_589_nm_by_polarisation": {"across c": 1.94, "along c": 2.03}, "birefringence_at_long_wavelengths": 0.255, "birefringence_at_589_nm": 0.094, "abbe_number": null, "onset_of_direct_absorption_at_1_per_μm_eV": 1.79, "onset_above_band_gap_eV": 0.0, "onset_of_direct_absorption_at_10_per_μm_eV": 1.83, "direct_absorption_at_589_nm_per_μm": 13, "efficiency_of_an_ideal_solar_cell_0.5_μm_thick_by_direct_absorption_percent": 24.6}, "structure": {"cell": {"a": 8.127, "c": 22.909}, "sites": [["Rb", "9d", 0.5, 0, 0.5], ["Li", "3a", 0, 0, 0], ["Pa", "9e", 0.5, 0, 0], ["S", "6c", 0, 0, 0.2669], ["S", "18h", 0.1611, 0.8389, 0.604]], "relaxed_in": "r²SCAN+rVV10", "starting_structure": "a calculated one from the Alexandria database"}, "ground_state": {"method": "r²SCAN+rVV10", "program": "dft", "energy_above_hull_meV_per_atom": 76, "magnetic_order": "ferromagnetic", "kind_of_order_is_decided_in_this_method": false}, "notes_on_the_results": {"notes": ["Spin–orbit coupling takes much of r²SCAN+rVV10's gap, so this spectrum, which lacks it, may be far from the real one.", "Every transition is moved up by 1.25 eV, which makes the least direct gap 1.78 eV, as in HSE06. That is also its band gap.", "The transition across r²SCAN+rVV10's least direct gap, at Γ, is weak: its Kane energy 2|p|²/m is 0.05 eV, as a mean over polarisations (0.08 across c and 0.00 along c). That is summed over the 2 transitions within about 0.03 eV of the lowest. The first transition at that point whose mean Kane energy is 1 eV or more lies 2.66 eV higher. But absorption is strong just above that gap, so the transition across the least direct gap doesn't describe the edge.", "The polarisations' onsets lie close together: their spread, from where one reaches 1 per μm to where all do, is 0.04 eV.", "Up to 9 eV, the mean ε₂, smoothed by 0.1 eV, has peaks of 3.2 at 1.9 eV, 5.8 at 4.9 eV, 4.8 at 5.6 eV and 4.8 at 6.8 eV.", "Light of 589 nm lies above the direct gap, so the index there is the real part of a complex one, which we haven't tested and which can change fast with the wavelength. The mean index doesn't rise from 656 nm to 486, where it is 2.36 and 2.10, so it has no Abbe number.", "Sunlight (AM1.5G) offers 20.1 mA/cm² above the band gap of 1.78 eV, of which a film 500 nm thick on a mirror, with no reflection at its front, absorbs 18.0. With only the radiative loss of a perfect absorber with that gap, a film's efficiency would be 24.6%. That is as uncertain as the absorption near the edge.", "The shift exceeds the gap that it corrects, so the strength of the absorption near the edge is uncertain. Where that absorption is strong, the index is uncertain too, even at long wavelengths. In a magnet one shift for all transitions is crude, and those within an ion's own shell, which colour many such crystals, are missing. With Pa, spin–orbit coupling could lower the edge by anything from almost nothing to about 1.2 eV, and no value from this spectrum is corrected for that. If p, d or f levels of Pa form a band edge, spin–orbit coupling mixes them, which can brighten a weak or forbidden transition, though not one that parity forbids. r²SCAN+rVV10 misplaces the f levels of Pa, so the transitions from or to them are unreliable.", "The remaining notes are on the crystal's structure and ground state.", "The ground state's moments on protactinium are the spins alone, without the orbital moments that spin–orbit coupling brings. The real moments on protactinium, and their order, may be quite different, or they may vanish.", "The magnetic order is undecided, since the lowest states are too close to rank with confidence."]}, "run_times": {"this_property": ["HSE06 single point with band energies, 2 runs (15 atoms, 16 k-points, bands at 3 k-points, spin-polarised): 2.8 min each on 16 vCPUs (Intel Xeon).", "PBEsol+U single point, 2 runs (15 atoms, 9 k-points, spin-polarised): 18 s to 1.9 min each on 4 vCPUs (Intel Xeon).", "PBEsol+U search for the lowest filling of the orbitals (15 atoms, 9 k-points, spin-polarised, light settings): 2.0 min on 4 vCPUs (Intel Xeon).", "r²SCAN+rVV10 single point with independent-particle optics, 2 runs (15 atoms, 98 k-points, spin-polarised): 4.5 min (1 k-point for the optics, 60 empty bands) and 9.6 min (113 empty bands, k·p interpolation between the k-points) on 16 vCPUs (Intel Xeon).", "Together these used 5.5 vCPU-hours."]}}